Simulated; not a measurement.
{"formula": "Hg(IO3)2", "space_group": "P2_1", "property": "infrared spectrum", "method": {"name": "r²SCAN+rVV10, from the harmonic vibrations at Γ and the Born charges, with the response to a field in r²SCAN", "program": "dft", "known_error": "In our tests of r²SCAN on 200 measured infrared and Raman lines of 41 crystals, half of the frequencies were within 1.6% and nine in ten within 7%, soft ones worst, but no intensity was compared with a measurement."}, "notes": ["By symmetry, the optical modes are 26A + 25B, seen in both Raman and infrared spectra.", "Only a few kinds of bond are examined in naming a mode's motion, so it may also stretch others.", "The lines are at their harmonic, transverse frequencies. Stability away from Γ wasn't calculated. Intensities are areas, averaged over directions and for a mole of the formula as it's written. A relative one has the largest as 100. Brackets give the direction of the field that is absorbed. Only the main shares of the kinetic energy are given.", "The values leave out spin–orbit coupling.", "The remaining notes are on the crystal's structure and ground state.", "The gap in r²SCAN+rVV10 is typically 20 to 30% too narrow, by our tests."], "caution": "Some of these results are doubtful; see the notes after them.", "structure": {"cell": {"a": 5.707, "b": 5.616, "c": 8.915, "beta": 102.88}, "sites": [["Hg", "2a", 0.0792, 0, 0.1724], ["I", "2a", 0.2741, 0.4816, 0.5724], ["I", "2a", 0.4355, 0.5209, 0.1526], ["O", "2a", 0.0355, 0.6902, 0.5812], ["O", "2a", 0.1688, 0.3369, 0.0686], ["O", "2a", 0.2294, 0.3216, 0.7449], ["O", "2a", 0.3109, 0.6704, 0.3022], ["O", "2a", 0.3375, 0.7552, 0.0113], ["O", "2a", 0.4714, 0.1718, 0.3402]], "relaxed_in": "r²SCAN+rVV10", "starting_structure": "a measured one from the Crystallography Open Database"}, "values": {"infrared_active_lines": 51, "strongest_line_cm-1": 662, "its_intensity_km_per_mol": 1388, "total_intensity_km_per_mol": 6458, "highest_polar_longitudinal_frequency_cm-1": 796, "lines": [{"frequency_cm-1": 44, "symmetry": "A (∥ b)", "relative_intensity": 1, "raman_active": true, "kinetic_energy": "Hg 53%, O 27%, I 20%"}, {"frequency_cm-1": 48, "symmetry": "B (⊥ b)", "relative_intensity": 2, "raman_active": true, "kinetic_energy": "Hg 55%, I 26%, O 19%"}, {"frequency_cm-1": 56, "symmetry": "A (∥ b)", "relative_intensity": 0, "raman_active": true, "kinetic_energy": "Hg 54%, I 31%, O 16%"}, {"frequency_cm-1": 58, "symmetry": "B (⊥ b)", "relative_intensity": 2, "raman_active": true, "kinetic_energy": "Hg 41%, I 38%, O 21%"}, {"frequency_cm-1": 65, "symmetry": "A (∥ b)", "relative_intensity": 1, "raman_active": true, "kinetic_energy": "Hg 61%, O 21%, I 18%"}, {"frequency_cm-1": 78, "symmetry": "A (∥ b)", "relative_intensity": 0, "raman_active": true, "kinetic_energy": "O 69%, I 24%"}, {"frequency_cm-1": 82, "symmetry": "B (⊥ b)", "relative_intensity": 0, "raman_active": true, "kinetic_energy": "I 47%, O 29%, Hg 25%", "motion": "shifts IO₃ groups"}, {"frequency_cm-1": 92, "symmetry": "B (⊥ b)", "relative_intensity": 2, "raman_active": true, "kinetic_energy": "O 39%, I 32%, Hg 29%"}, {"frequency_cm-1": 101, "symmetry": "A (∥ b)", "relative_intensity": 0, "raman_active": true, "kinetic_energy": "I 39%, Hg 31%, O 30%", "motion": "shifts IO₃ groups"}, {"frequency_cm-1": 103, "symmetry": "A (∥ b)", "relative_intensity": 0, "raman_active": true, "kinetic_energy": "I 72%, O 23%", "motion": "shifts IO₃ groups"}, {"frequency_cm-1": 105, "symmetry": "B (⊥ b)", "relative_intensity": 0, "raman_active": true, "kinetic_energy": "I 51%, O 44%", "motion": "shifts IO₃ groups"}, {"frequency_cm-1": 114, "symmetry": "B (⊥ b)", "relative_intensity": 2, "raman_active": true, "kinetic_energy": "O 47%, I 45%", "motion": "shifts IO₃ groups"}, {"frequency_cm-1": 116, "symmetry": "A (∥ b)", "relative_intensity": 0, "raman_active": true, "kinetic_energy": "I 46%, O 45%"}, {"frequency_cm-1": 129, "symmetry": "A (∥ b)", "relative_intensity": 0, "raman_active": true, "kinetic_energy": "I 42%, O 34%, Hg 24%"}, {"frequency_cm-1": 130, "symmetry": "A (∥ b)", "relative_intensity": 1, "raman_active": true, "kinetic_energy": "O 73%, I 26%", "motion": "turns IO₃ groups"}, {"frequency_cm-1": 130, "symmetry": "B (⊥ b)", "relative_intensity": 4, "raman_active": true, "kinetic_energy": "Hg 47%, I 32%, O 21%"}, {"frequency_cm-1": 141, "symmetry": "B (⊥ b)", "relative_intensity": 0, "raman_active": true, "kinetic_energy": "O 78%, I 20%", "motion": "turns IO₃ groups"}, {"frequency_cm-1": 146, "symmetry": "A (∥ b)", "relative_intensity": 0, "raman_active": true, "kinetic_energy": "O 63%, I 32%"}, {"frequency_cm-1": 170, "symmetry": "B (⊥ b)", "relative_intensity": 3, "raman_active": true, "kinetic_energy": "O 75%, I 21%", "motion": "turns IO₃ groups"}, {"frequency_cm-1": 176, "symmetry": "A (∥ b)", "relative_intensity": 5, "raman_active": true, "kinetic_energy": "O 67%, I 30%", "motion": "turns IO₃ groups"}, {"frequency_cm-1": 195, "symmetry": "B (⊥ b)", "relative_intensity": 2, "raman_active": true, "kinetic_energy": "O 67%, I 32%", "motion": "turns IO₃ groups"}, {"frequency_cm-1": 200, "symmetry": "A (∥ b)", "relative_intensity": 0, "raman_active": true, "kinetic_energy": "O 60%, I 37%", "motion": "turns IO₃ groups"}, {"frequency_cm-1": 216, "symmetry": "B (⊥ b)", "relative_intensity": 8, "raman_active": true, "kinetic_energy": "O 89%", "motion": "turns IO₃ groups"}, {"frequency_cm-1": 225, "symmetry": "A (∥ b)", "relative_intensity": 4, "raman_active": true, "kinetic_energy": "O 75%, I 24%", "motion": "turns IO₃ groups"}, {"frequency_cm-1": 234, "symmetry": "B (⊥ b)", "relative_intensity": 0, "raman_active": true, "kinetic_energy": "O 66%, I 29%", "motion": "turns IO₃ groups"}, {"frequency_cm-1": 236, "symmetry": "A (∥ b)", "relative_intensity": 3, "raman_active": true, "kinetic_energy": "O 82%", "motion": "turns IO₃ groups"}, {"frequency_cm-1": 264, "symmetry": "B (⊥ b)", "relative_intensity": 2, "raman_active": true, "kinetic_energy": "O 89%", "motion": "turns IO₃ groups"}, {"frequency_cm-1": 287, "symmetry": "B (⊥ b)", "relative_intensity": 6, "raman_active": true, "kinetic_energy": "O 93%", "motion": "bends IO₃ groups"}, {"frequency_cm-1": 296, "symmetry": "A (∥ b)", "relative_intensity": 11, "raman_active": true, "kinetic_energy": "O 92%", "motion": "bends IO₃ groups"}, {"frequency_cm-1": 323, "symmetry": "B (⊥ b)", "relative_intensity": 19, "raman_active": true, "kinetic_energy": "O 85%", "motion": "bends IO₃ groups"}, {"frequency_cm-1": 324, "symmetry": "A (∥ b)", "relative_intensity": 0, "raman_active": true, "kinetic_energy": "O 93%", "motion": "bends IO₃ groups"}, {"frequency_cm-1": 349, "symmetry": "A (∥ b)", "relative_intensity": 16, "raman_active": true, "kinetic_energy": "O 91%", "motion": "bends IO₃ groups"}, {"frequency_cm-1": 350, "symmetry": "B (⊥ b)", "relative_intensity": 11, "raman_active": true, "kinetic_energy": "O 85%", "motion": "bends IO₃ groups"}, {"frequency_cm-1": 387, "symmetry": "A (∥ b)", "relative_intensity": 5, "raman_active": true, "kinetic_energy": "O 94%", "motion": "bends IO₃ groups"}, {"frequency_cm-1": 400, "symmetry": "B (⊥ b)", "relative_intensity": 7, "raman_active": true, "kinetic_energy": "O 92%", "motion": "bends IO₃ groups"}, {"frequency_cm-1": 411, "symmetry": "A (∥ b)", "relative_intensity": 0, "raman_active": true, "kinetic_energy": "O 92%", "motion": "bends IO₃ groups"}, {"frequency_cm-1": 430, "symmetry": "B (⊥ b)", "relative_intensity": 15, "raman_active": true, "kinetic_energy": "O 94%", "motion": "bends IO₃ groups"}, {"frequency_cm-1": 453, "symmetry": "A (∥ b)", "relative_intensity": 17, "raman_active": true, "kinetic_energy": "O 94%", "motion": "bends IO₃ groups"}, {"frequency_cm-1": 453, "symmetry": "B (⊥ b)", "relative_intensity": 18, "raman_active": true, "kinetic_energy": "O 93%", "motion": "bends IO₃ groups"}, {"frequency_cm-1": 637, "symmetry": "B (⊥ b)", "relative_intensity": 76, "raman_active": true, "kinetic_energy": "O 90%", "motion": "stretches I–O antisymmetrically"}, {"frequency_cm-1": 661, "symmetry": "B (⊥ b)", "relative_intensity": 15, "raman_active": true, "kinetic_energy": "O 90%", "motion": "stretches I–O antisymmetrically"}, {"frequency_cm-1": 662, "symmetry": "A (∥ b)", "relative_intensity": 100, "raman_active": true, "kinetic_energy": "O 91%", "motion": "stretches I–O antisymmetrically"}, {"frequency_cm-1": 670, "symmetry": "A (∥ b)", "relative_intensity": 3, "raman_active": true, "kinetic_energy": "O 90%", "motion": "stretches I–O antisymmetrically"}, {"frequency_cm-1": 686, "symmetry": "B (⊥ b)", "relative_intensity": 80, "raman_active": true, "kinetic_energy": "O 89%", "motion": "stretches I–O"}, {"frequency_cm-1": 699, "symmetry": "A (∥ b)", "relative_intensity": 2, "raman_active": true, "kinetic_energy": "O 89%", "motion": "stretches I–O"}, {"frequency_cm-1": 706, "symmetry": "B (⊥ b)", "relative_intensity": 3, "raman_active": true, "kinetic_energy": "O 88%", "motion": "stretches I–O antisymmetrically"}, {"frequency_cm-1": 738, "symmetry": "A (∥ b)", "relative_intensity": 0, "raman_active": true, "kinetic_energy": "O 89%", "motion": "stretches I–O antisymmetrically"}, {"frequency_cm-1": 748, "symmetry": "A (∥ b)", "relative_intensity": 2, "raman_active": true, "kinetic_energy": "O 92%", "motion": "stretches I–O"}, {"frequency_cm-1": 753, "symmetry": "A (∥ b)", "relative_intensity": 6, "raman_active": true, "kinetic_energy": "O 92%", "motion": "stretches I–O"}, {"frequency_cm-1": 775, "symmetry": "B (⊥ b)", "relative_intensity": 4, "raman_active": true, "kinetic_energy": "O 91%", "motion": "stretches I–O"}, {"frequency_cm-1": 790, "symmetry": "B (⊥ b)", "relative_intensity": 2, "raman_active": true, "kinetic_energy": "O 92%", "motion": "stretches I–O"}]}, "ground_state": {"method": "r²SCAN+rVV10", "program": "dft", "energy_above_hull_meV_per_atom": 0, "magnetic_order": "none"}, "notes_on_the_results": {"notes": ["The second strongest line, at 686 cm⁻¹, is 80% as strong as the strongest, so a small error could make them change places.", "The Born charges, as means over directions and each element's atoms, are 2.78 for Hg, 4.47 for I and −1.95 for O. A line's dipole needn't follow from the mean Born charges, since their principal values run from 3.17 to 6.13 for I and from −3.77 to −0.80 for O."]}, "run_times": {"this_property": ["r²SCAN+rVV10 finite-difference Γ-point phonons with their ground state (18 atoms, 36 k-points): 3.5 min on 16 vCPUs (Intel Xeon).", "r²SCAN DFPT permittivity and Born charges with their ground state (18 atoms, 36 k-points, further k-points of its own for the field's response): 19 s on 16 vCPUs (Intel Xeon).", "Together these used 62 vCPU-minutes."]}}